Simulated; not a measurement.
{"formula": "EuGe(PO4)2", "space_group": "C2/m", "property": "magnetic ground state among collinear orders", "method": {"name": "r²SCAN", "program": "dft", "known_error": "On compounds whose moments are Eu's in our tests, it told rightly whether a magnet has a net moment or is an antiferromagnet in 40 of 65, gave a net moment to 25 of the 51 antiferromagnets, and gave moments to all 6 that have no magnetic order. Its competing phases and elements may have used any of our builds. Put on one zero, their energies agreed within 0.13 meV per atom in nine of ten, but about one magnetic run in fifty ended in another state."}, "notes": ["The moments are spins alone, and a site's is that within a sphere whose radius is about 0.4 of its atom's shortest bond.", "r²SCAN can make the volume of a compound of divalent Eu 5% too small.", "r²SCAN puts europium's filled 4f states too high, so the real gap may be much wider than r²SCAN's."], "caution": "Some of these results are doubtful; see the notes after them.", "values": {"magnetic_order": "ferromagnetic", "kind_of_order_is_decided_in_this_method": false, "net_moment_μB_per_formula_unit": 7.0, "magnetisation_T": 0.56, "site_moments_μB": {"Eu": 6.82}, "list_of_orders": [{"order": "parallel spins", "energy_meV_per_magnetic_atom": 0}, {"order": "spins opposed in none of the Eu–Eu pairs at 4.68 Å and all at 7.35 Å", "energy_meV_per_magnetic_atom": 0.0}, {"order": "spins opposed in half of the Eu–Eu pairs at 4.68 Å and all at 7.35 Å", "energy_meV_per_magnetic_atom": 0.3}, {"order": "spins opposed in half of the Eu–Eu pairs at 4.68 Å and none at 7.35 Å", "energy_meV_per_magnetic_atom": 0.3}, {"order": "spins opposed in all of the Eu–Eu pairs at 4.68 Å and all at 7.35 Å", "energy_meV_per_magnetic_atom": 0.4}]}, "structure": {"cell": {"a": 7.852, "b": 5.09, "c": 7.35, "beta": 94.34}, "sites": [["Eu", "2a", 0, 0, 0], ["Ge", "2c", 0, 0, 0.5], ["P", "4i", 0.3681, 0, 0.7071], ["O", "4i", 0.2319, 0, 0.5481], ["O", "4i", 0.3091, 0, 0.8976], ["O", "8j", 0.0182, 0.252, 0.3129]], "relaxed_in": "r²SCAN", "starting_structure": "a calculated one, made by putting other elements into a structure from the Materials Project or the Crystallography Open Database and relaxing it with the learned potential PET-OMat"}, "ground_state": {"method": "r²SCAN", "program": "dft", "energy_above_hull_meV_per_atom": 17}, "notes_on_the_results": {"notes": ["By their coarse meshes of k-points, the list's energies can be several meV off.", "The lowest orders that were compared lie within 1 meV per magnetic atom of each other, so in this method the crystal would order only below about 10 K, if at all, unless other pairs of spins couple more strongly.", "Going by its formulas, the lowest mixture of competing phases holds more trivalent Eu than the crystal does. r²SCAN binds that ion too weakly, and so puts the crystal too low against that mixture.", "The magnetic order is undecided, since the lowest states are too close to rank with confidence. One of them has opposed spins and no net moment, and the values are for another.", "This is the lowest state found from six collinear starts. The list's distances and energies, per Eu, are from rougher runs with fewer k-points, on the structure relaxed from parallel spins. With the full k-points, and relaxed only where that promised a gain, the best other state lies within 0.1 meV per Eu of it. The gap depends on the order: in r²SCAN and on the same k-points, another state, with opposed spins and no net moment, has a gap that is 0.05 eV wider. The list leaves out further states, from +0.4 up."]}}